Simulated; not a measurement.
{"formula": "Tl2HgGeTe4", "space_group": "I-42m", "property": "electronic permittivity and Born charges", "method": {"name": "HSE06 perturbation theory, with the ions held, on the structure from r²SCAN+rVV10", "program": "dft", "known_error": "In our tests of HSE06 on 19 crystals without moments, the electronic permittivity was typically 2% from the measured one, and at worst 35% too low."}, "notes": ["The structure's stability wasn't tested in HSE06.", "The remaining notes are on the crystal's structure and ground state.", "The ground state's two gaps alone don't show whether spin–orbit coupling has inverted the bands."], "caution": "Some of these results are doubtful; see the notes after them.", "values": {"electronic_permittivity": null, "refractive_index": null, "principal_refractive_indices": null, "birefringence": null, "reflectance_below_the_gap": null, "electronic_polarisability_Å3_per_formula_unit": null, "electronic_permittivity_tensor": null, "born_charges_e": null}, "structure": {"cell": {"a": 8.421, "c": 7.121}, "sites": [["Tl", "4c", 0, 0.5, 0], ["Hg", "2a", 0, 0, 0], ["Ge", "2b", 0, 0, 0.5], ["Te", "8i", 0.1749, 0.1749, 0.2763]], "relaxed_in": "r²SCAN+rVV10", "starting_structure": "a measured one from the Crystallography Open Database"}, "ground_state": {"method": "r²SCAN+rVV10", "program": "dft", "energy_above_hull_meV_per_atom": 0, "magnetic_order": "none"}, "notes_on_the_results": {"notes": ["The numbers that follow are only as calculated, and are too unsure to count as results. The response to a field didn't converge with the k-points of our usual mesh, and no finer one was run.", "Electronic permittivity ε∞, with the ions held: 10.59 in the plane of a and b and 12.07 along c, with a mean of 11.08. Well below the gap and above the vibrations, the mean gives a refractive index of 3.329, and the birefringence is 0.219, with the higher index for a field along c.", "Born charges in e, as means over directions: Tl +2.48 (principal values +2.05, +2.28 and +3.10), Hg +2.76 (principal values +2.17, +2.17 and +3.93), Ge +2.48 (principal values +1.90, +1.90 and +3.65), Te −2.55 (principal values −3.13, −2.47 and −2.05).", "Where the gap without exact exchange is narrow or closed, as it is here, HSE06's electronic permittivity can be far off.", "Spin–orbit coupling may invert the bands, and these values, which leave it out, could then be far off.", "The remaining notes are on the crystal's structure and ground state.", "In r²SCAN+rVV10, a gap as narrow as this crystal's is often half the real one, or less."]}, "run_times": {"this_property": ["HSE06 single point (8 atoms, 32 k-points): 20 s on 16 vCPUs (AMD EPYC).", "HSE06 DFPT permittivity and Born charges with their ground state (8 atoms, 32 k-points): 7.2 min on 32 vCPUs (AMD EPYC).", "Together these used 4.0 vCPU-hours."]}}